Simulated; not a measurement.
{"property": "capture of carriers at a defect's level", "host": "β-Si₃N₄", "formula": "Si3N4", "space_group": "P6_3/m", "defect": "Cr on a site of Si", "symbol": "Cr_Si", "level": "(-1/-2)", "series": ["Capture at the levels of Cr_Si in β-Si₃N₄", "Capture at the (-1/-2) level of Cr_Si in β-Si₃N₄, alone and with a neighbouring defect", "Capture at the (-1/-2) level of defects on a site of Si in β-Si₃N₄", "Capture at the (-1/-2) level of Cr on a cation's site, in several hosts"], "method": "Every value is calculated by DFT, and not measured, in our plane-wave PAW DFT code. Each is under its method's name: the screened hybrid HSE06; DD-r²SCAN, which is r²SCAN with a share of 1/ε∞ = 0.248 of unscreened exact exchange; the middle-range hybrid HISS; or plain r²SCAN, whose gap is too narrow. The cell has 168 sites, on r²SCAN's lattice, with one mean-value k-point and smooth cutoffs centred on 480 eV (HSE06 and HISS) and 510 eV (DD-r²SCAN and r²SCAN). Each charge's start came from a search of many sites, shapes and spins in r²SCAN and HSE06. HSE06 relaxed those starts. To find two states that a downhill path joins, one charge's structure is then given the other charge and relaxed. Each method relaxed both states at those spins, and followed each along the line through the minima, with closed shells kept unpolarised. Lower electronic states were searched for at both minima's structures, and not at the other points. The points take a looser SCF tolerance than the default, which moved a test's energy by under 0.2 meV. Where the carrier leaves its orbital on the defect, the difference of the two curves is extended as a straight line. Levels have Kumagai and Oba's correction (Phys. Rev. B 89, 195205), and count from that method's own band edges. The ions beyond the cell are added, as a second vibration that a point charge displaces, to the relaxation energies, Huang–Rhys factors, light, barriers and cross-sections. Cross-sections follow Alkauskas, Yan and Van de Walle (Phys. Rev. B 90, 075202), on each method's anharmonic curves. All take HSE06's electron–phonon coupling with the bands within 26 meV of the edge, uncorrected for the cell's charge, and a point charge's Sommerfeld factor at HSE06's harmonic mean mass. That analysis is by our own code. There is no spin–orbit coupling, dispersion term, vibrational entropy or narrowing of the gap by vibrations.", "lab_check": {"result": "This kind missed most of the marks that were set before it was compared with measurements. Only its levels passed. The figures are HSE06's, mostly for Si, Ge and GaN, and no gate oxide or silicon nitride was checked.", "levels": "Passed in HSE06 and DD-r²SCAN, and missed in the other two. 55 of 57 were found, and missed by 0.13 eV on average (10% of the gap), and by up to 0.67. DD-r²SCAN's missed by 0.13, HISS's by 0.18 and r²SCAN's by 0.28. Differences within a host missed by 0.14 eV, which is 90% of their mean size, though those over 0.2 eV had the right sign in 93% of pairs. The only three in oxides (Ga₂O₃ and ZnO) were all about 0.4 eV too shallow (34 to 71% of their depth). HSE06's gaps of GaN and AlN are 8% too narrow, and the other hybrids' 5 to 16% too wide. Oxides' gaps may be further off.", "relaxation_energies": "Missed. 20 were too large by 0.17 eV on average (53% of the measured mean), as an offset and not a factor, and the other hybrids' were larger still. In GaN about 0.07 eV of that comes from how the measured ones are defined. Changes within a host were good to 28%, and those over 0.1 eV had the right sign in 96% of pairs. Ten phonon energies were 37% too low, largely as they leave out the ions beyond the cell.", "light": "Missed. All 16 energies were too low, by 0.45 eV on average (17%; DD-r²SCAN's missed by 12% and HISS's by 11%) and by up to 1.3 in ZnO, though changes over 0.2 eV within a host all had the right sign. Ten widths in GaN were within 11% on average, but their order was unreliable.", "cross_sections": "Missed badly. 30 of 44 got a value. The 16 that release under three times their relaxation energy were off by a median factor of 10, and by up to 10⁵. The other 14 were off by a median factor of about 6,000, and by up to 10¹⁰ or more, nearly all too low, as were all 7 at attractive centres.", "barriers": "Missed. The cross-sections' own had a value for only 11, which missed by 0.02 eV on average, or as much as their size. Of the 16 classical barriers on the curves, 8 were under 0.1 eV, and the rest were 0.12 to 2.3 eV. So a high barrier or a small cross-section here doesn't show that the real capture is slow."}, "known_error": "A random sample, of 69 levels of 25 defects, was repeated in HSE06 in a cell about twice as large, at one k-point. In gaps over 2 eV the levels moved by 0.3% of the gap on average, the relaxation energies by 1.5% of their mean and the barriers by 5% of theirs. In narrower gaps those were 1.3%, 7% and 27%, the last mostly in a few cases. Cross-sections typically moved under twofold, but at worst by over 10⁵ (in Ge). By the later, fuller set of those repeats, about one in nine distances between the minima, and one in seven Huang–Rhys factors, moved by 10% or more. Searching 26 crossings in all coordinates changed their barriers by about 20% of their mean, and lowered 5 by over 0.1 eV. In a small cell, VASP's HSE06 repeated 172 sums of the two relaxation energies to 0.3% of their mean in the wider gaps, and to 0.5% in the narrower. In one more it ended in another electronic state, and was 55% higher. A barrier that rests on an extended curve is rough. Searching 47 defects again, with three times the random moves, found a state that was over 0.1 eV lower at 5 of their 154 stable charges (3%), all in oxides.", "definitions": "Q is the mass-weighted distance along the straight line from the higher charge's minimum (x = 0) to the lower's (x = 1). A charge's relaxation energy is its energy at the other's structure above its own minimum. Its phonon energy is from the cell's curvature along Q about that minimum, and its Huang–Rhys factor counts the phonons in its relaxation. A barrier on the curves is the least classical energy at which the two states meet, with the carrier at its band's edge. Tunnelling or a crossing off the line can make a real activation energy far lower, and a repulsive centre's field adds to it. Marcus's is (released − λ)²/4λ, for the mean relaxation energy λ, where the two are within twofold. A capture is inverted if it releases more than the final charge's relaxation energy. Light's energies are vertical ones, between the level and that band's edge. They're given where they lie in the gap and both charges keep the carrier on the defect, and don't show that it glows. A width is at half height, for a Gaussian. It takes one vibration along the line for all those in the cell, and so is narrower than they would give wherever soft and stiff ones both take part. A cross-section is for direct capture by many phonons alone, into one final structure, and is the coefficient over √(3kT/m), with the density-of-states mass. It leaves out capture through excited or hydrogen-like states, other vibrations, Auger capture and light, so a real one can be far larger. The carrier is taken to be in its band, though many oxides trap holes by themselves. A host's atom between the sites, with an empty site beside it, has sometimes just swung aside by about 1 Å, with its bonds whole. A small v is a vacancy.", "band_gap_eV": {"HSE06": 5.77, "DD-r²SCAN": 6.95, "HISS": 6.62, "r²SCAN": 4.99}, "level_above_valence_band_eV": {"HSE06": 4.15, "DD-r²SCAN": 4.65, "HISS": 4.49, "r²SCAN": 3.76}, "distance_between_the_minima_u½Å": {"HSE06": 1.22, "DD-r²SCAN": 1.23, "HISS": 1.2, "r²SCAN": 1.21}, "longest_move_of_an_atom_Å": {"HSE06": 0.13, "DD-r²SCAN": 0.13, "HISS": 0.13, "r²SCAN": 0.13}, "part_of_each_relaxation_energy_from_ions_beyond_the_cell_eV": 0.21, "states": [{"charge": -1, "net_spin_μB": 3, "structure_in_HSE06": "One Cr lies on a 4-fold site of Si, with 4 N at 1.89 to 1.91 Å.", "relaxation_energy_eV": {"HSE06": 0.78, "DD-r²SCAN": 0.83, "HISS": 0.86, "r²SCAN": 0.71}, "phonon_energy_meV": {"HSE06": 58, "DD-r²SCAN": 60, "HISS": 63, "r²SCAN": 55}, "Huang_Rhys_factor": {"HSE06": 11.0, "DD-r²SCAN": 12.0, "HISS": 12.0, "r²SCAN": 11.0}}, {"charge": -2, "net_spin_μB": 4, "structure_in_HSE06": "One Cr lies on a 4-fold site of Si, with 4 N at 1.94 to 2.00 Å.", "relaxation_energy_eV": {"HSE06": 0.75, "DD-r²SCAN": 0.8, "HISS": 0.84, "r²SCAN": 0.67}, "phonon_energy_meV": {"HSE06": 55, "DD-r²SCAN": 57, "HISS": 60, "r²SCAN": 52}, "Huang_Rhys_factor": {"HSE06": 11.0, "DD-r²SCAN": 12.0, "HISS": 12.0, "r²SCAN": 11.0}}], "electron_capture": {"reaction": "Cr_Si(-1) + e⁻ → Cr_Si(-2)", "centre": "repulsive", "energy_released_eV": {"HSE06": 1.62, "DD-r²SCAN": 2.3, "HISS": 2.14, "r²SCAN": 1.23}, "Marcus's_barrier_eV": {"HSE06": 0.24, "DD-r²SCAN": 0.68, "HISS": 0.49, "r²SCAN": 0.1}, "emitted_light_eV": {"HSE06": 0.87, "DD-r²SCAN": 1.5, "HISS": 1.3, "r²SCAN": 0.56}, "its_width_at_0_K_eV": {"HSE06": 0.56, "DD-r²SCAN": 0.57, "HISS": 0.6}, "absorbed_light_that_frees_the_carrier_eV": {"HSE06": 2.4, "DD-r²SCAN": 3.12, "HISS": 3.0, "r²SCAN": 1.94}, "direct_multiphonon_cross_section_at_300_K_cm²": {"HSE06": 8.2e-21, "DD-r²SCAN": 1.2e-23, "HISS": 1.9e-22, "r²SCAN": 7.7e-20}, "its_range_among_the_hybrids_in_decades": 2.8, "in_HSE06": {"coupling_eV_per_u½Å": 0.01, "coupling_taken_at": "Cr_Si(-2)", "Sommerfeld_factor_at_300_K": 0.0019, "coefficient_at_300_K_cm³_per_s": 1.1e-13, "cross_section_cm²": {"150 K": 9.2e-22, "450 K": 3e-20}, "its_activation_energy_near_300_K_eV": 0.08}}, "hole_capture": {"reaction": "Cr_Si(-2) + h⁺ → Cr_Si(-1)", "centre": "attractive", "energy_released_eV": {"HSE06": 4.15, "DD-r²SCAN": 4.65, "HISS": 4.49, "r²SCAN": 3.76}, "barrier_rests_on_an_extended_curve_in": "HSE06, DD-r²SCAN, HISS and r²SCAN", "barrier_on_the_curves_eV": {"HSE06": "over 2.5", "DD-r²SCAN": "over 2.5", "HISS": "over 2.5", "r²SCAN": "over 2.5"}, "Marcus's_barrier_eV": {"HSE06": "over 2.5", "DD-r²SCAN": "over 2.5", "HISS": "over 2.5", "r²SCAN": "over 2.5"}, "emitted_light_eV": {"HSE06": 3.37, "DD-r²SCAN": 3.83, "HISS": 3.63, "r²SCAN": 3.05}, "its_width_at_0_K_eV": {"HSE06": 0.57, "DD-r²SCAN": 0.59, "HISS": 0.61, "r²SCAN": 0.55}, "absorbed_light_that_frees_the_carrier_eV": {"HSE06": 4.9, "DD-r²SCAN": 5.45, "HISS": 5.33, "r²SCAN": 4.43}, "doubts_on_the_cross_section": "In HSE06 the capture releases over three times its relaxation energy, where one vibration gives far too little, and other routes usually take over. An attractive centre often captures much faster through its hydrogen-like states.", "direct_multiphonon_cross_section_at_300_K_cm²": {"HSE06": "under 1e-24", "DD-r²SCAN": "under 1e-24", "HISS": "under 1e-24", "r²SCAN": "under 1e-24"}, "in_HSE06": {"coupling_eV_per_u½Å": 0.014, "coupling_taken_at": "Cr_Si(-1)", "Sommerfeld_factor_at_300_K": 41.0}}, "agreement_between_methods": {"the_level_lies": {"in the gap's upper half": "HSE06, DD-r²SCAN, HISS and r²SCAN"}, "the_lower_barrier_on_the_curves_is": {"the electron's": "HSE06, DD-r²SCAN, HISS and r²SCAN"}, "the_electron's_capture_is": {"inverted": "HSE06, DD-r²SCAN, HISS and r²SCAN"}, "the_hole's_capture_is": {"inverted": "HSE06, DD-r²SCAN, HISS and r²SCAN"}, "range_of_λ_among_the_hybrids_as_percent_of_its_mean": 10}, "atoms_in_HSE06": {"orbital_that_takes_the_carrier": "By Löwdin's projections at x = 0.5 and one k-point, which can make like atoms differ, it has 69% on Cr1 (mostly d) and 7% on N1 (mostly p), and 1% on the half of the atoms that is furthest from the defect.", "bonds_and_near_distances_that_change_most_Å_from_-1_to_-2": ["N4–Cr1 1.911 → 2.000", "N3–Cr1 1.911 → 1.999", "N1–Cr1 1.888 → 1.958", "N2–Cr1 1.894 → 1.939", "Si1–N1 1.701 → 1.656", "Si2–N1 1.701 → 1.656"], "columns": "atom | place at x = 0, in Å from the defect's middle | move to x = 1, in Å | moments at x = 0 and 1, in μB | Bader charges likewise", "nearest_atoms": ["Cr1 | 0.00 0.00 0.00 | -0.01 -0.06 0.00 | 2.61 3.36 | 1.70 1.39", "N1 | -1.50 -1.15 0.00 | -0.05 -0.12 0.00 | 0.04 0.07 | -2.17 -2.29", "N2 | 1.45 -1.22 0.00 | 0.05 -0.06 0.00 | 0.04 0.05 | -2.17 -2.26", "N3 | -0.03 0.93 -1.67 | 0.04 0.07 -0.03 | 0.06 0.07 | -2.24 -2.33", "N4 | -0.04 0.93 1.67 | 0.03 0.07 0.03 | 0.06 0.07 | -2.24 -2.33", "Si1 | -2.24 -1.62 -1.46 | -0.01 -0.03 0.01 | 0.01 0.03 | 3.19 3.19", "Si2 | -2.24 -1.62 1.46 | -0.01 -0.03 -0.01 | 0.01 0.03 | 3.19 3.19"]}, "curves_in_HSE06": {"columns": "x | Q in u½Å | the cell's energy in eV above its own minimum, of Cr_Si(-1) | of Cr_Si(-2). Brackets mark a point that the curve leaves out, as one charge's electrons are changing their state there or before it, and a dash one that wasn't obtained.", "points": ["-2.04 | -2.47 | 2.603 | (4.874)", "-1.50 | -1.83 | 1.404 | 3.364", "-0.99 | -1.21 | 0.605 | 2.149", "-0.49 | -0.59 | 0.144 | 1.201", "0.00 | 0.00 | 0.000 | 0.542", "0.25 | 0.30 | 0.037 | 0.305", "0.50 | 0.61 | 0.146 | 0.135", "0.75 | 0.91 | 0.326 | 0.034", "1.00 | 1.22 | 0.574 | 0.000", "1.51 | 1.84 | 1.282 | 0.138", "2.07 | 2.51 | 2.341 | 0.595", "2.64 | 3.21 | (3.702) | 1.392", "3.26 | 3.96 | – | 2.589"]}, "host_crystal": {"primitive_cell_Å": ["0.0000 0.0000 -2.9061", "3.8027 -6.5865 0.0000", "-7.6055 0.0000 0.0000"], "supercell_matrix": [[0, 2, 1], [0, 1, -1], [-4, -1, 0]], "nearest_image_Å": 13.2, "means_over_directions_in_r²SCAN": {"optical_permittivity": 4.02, "static_permittivity": 7.75, "mean_longitudinal_optical_phonon_meV": 130}, "masses_of_one_band_and_valley_in_HSE06": {"electron": {"density_of_states": 0.71, "harmonic_mean": 0.47}, "hole": {"density_of_states": 1.0, "harmonic_mean": 0.96}}}, "run_times": ["HSE06 relaxation and search for lower electronic states in our DFT code, 3 runs (168 atoms): 30 to 33 s each on one H200.", "HSE06 in our DFT code: both charges' relaxations, the points of both curves, and the searches for lower electronic states (168 atoms): 275 s on one H200.", "HSE06 relaxation of the perfect supercell, and band edges in the primitive cell, in our DFT code (168 atoms): 27 s on one H200.", "HSE06 electron–phonon couplings with the band edges in our DFT code (168 atoms): 117 s on one H200.", "DD-r²SCAN in our DFT code: both charges' relaxations, the points of both curves, and the searches for lower electronic states (168 atoms): 264 s on one H200.", "DD-r²SCAN relaxation of the perfect supercell, and band edges in the primitive cell, in our DFT code (168 atoms): 17 s on one H200.", "HISS in our DFT code: both charges' relaxations, the points of both curves, and the searches for lower electronic states (168 atoms): 288 s on one H200.", "HISS relaxation of the perfect supercell, and band edges in the primitive cell, in our DFT code (168 atoms): 37 s on one H200.", "r²SCAN in our DFT code: both charges' relaxations, the points of both curves, and the searches for lower electronic states (168 atoms): 962 s on 32 vCPUs (AMD EPYC).", "r²SCAN relaxation of the perfect supercell, and band edges in the primitive cell, in our DFT code (168 atoms): 12 s on 32 vCPUs (AMD EPYC)."]}